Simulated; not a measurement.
{"formula": "RhCu2Au", "space_group": "P4/mmm", "property": "Mössbauer parameters", "of": {"nucleus": "197Au"}, "method": {"name": "r²SCAN", "program": "dft", "known_error": "Those of linear gold(I) were 11 to 38% too small, and those of square-planar gold(III) up to 1.9 mm/s off, most of all where the measured one is near zero. These runs use the DFT code's usual PAW data, as the ground state did."}, "notes": ["The hyperfine field rests on the calculated magnetic order, leaves out its orbital and dipolar parts, which can be as large, and isn't given as a value. It has hardly been tested at this nucleus, and may be several times off.", "Spin–orbit coupling is left out, which can move the gradients at and beside Au. In our tests it moved some heavy elements' by next to nothing, and Bi's in Bi₂Se₃ by over half.", "The gradients are those of the magnetic state, whose order, uneven filling of the orbitals or slight distortion can give a site a gradient or an asymmetry that the structure's symmetry forbids.", "The remaining notes are on the crystal's structure and ground state.", "The magnetic orders were compared without spin–orbit coupling, which is strong on Rh, and can change which is lowest."], "caution": "The crystal's structure or ground state is in some doubt; see the notes after the results.", "structure": {"cell": {"a": 3.036, "c": 5.89}, "sites": [["Rh", "1a", 0, 0, 0], ["Cu", "2h", 0.5, 0.5, 0.2356], ["Au", "1b", 0, 0, 0.5]], "relaxed_in": "r²SCAN", "starting_structure": "a calculated one from the Alexandria database"}, "values": {"sites": {"Au": {"isomer_shift_mm_per_s": null, "quadrupole_splitting_mm_per_s": -1.4, "Vzz_1e21_V_per_m2": -13.2, "asymmetry": 0, "Vzz_axis": "along c (towards a neighbouring Rh)", "contact_hyperfine_field_T": null}}}, "ground_state": {"method": "r²SCAN", "program": "dft", "energy_above_hull_meV_per_atom": 70, "magnetic_order": "antiferromagnetic", "kind_of_order_is_decided_in_this_method": false}, "notes_on_the_results": {"notes": ["The parameters are for atoms at rest. Velocities are for the γ ray of 77.3 keV. The splitting has the sign of eQVzz, for the ground level's tabulated quadrupole moment Q of +547 mb (Stone, IAEA, INDC(NDS)-0833, 2021).", "At Au the isomer shift comes out as +1.22 mm/s.", "At Au the calculation gives a contact hyperfine field of zero.", "By Löwdin's projections in the DFT code, Au's d orbitals hold 9.76 electrons, and dxy + dx²−y² − (dxz + dyz)/2 − dz² is +0.02, with z along the axis of Vzz. These counts move charge from anions to cations, so they compare only between sites with like neighbours, and to about 0.03 electron. A positive imbalance makes Vzz more positive, but uneven p orbitals, which aren't counted, often outweigh it.", "The isomer shift is against a source in Pt, from the density at the nucleus by a straight line that is fitted to the measured shifts of 12 sites. It misses those by nearly a fifth of their range, so the shift isn't given as a value.", "The remaining notes are on the crystal's structure and ground state.", "The magnetic order is undecided, since the lowest states are too close to rank with confidence. DFT often gives a metal weak moments that the real one lacks, so this one's may not be real."]}, "run_times": {"this_property": ["r²SCAN single point with electric field gradients (8 atoms, 3,610 k-points, spin-polarised): 52 s on 16 vCPUs (Intel Xeon).", "r²SCAN single point with electric field gradients on a coarser k-mesh as a check (8 atoms, 1,734 k-points, spin-polarised): 3.3 min on 4 vCPUs (Intel Xeon).", "r²SCAN single point (8 atoms, 1,936 k-points, spin-polarised): 53 s on 16 vCPUs (Intel Xeon).", "Together these used 41 vCPU-minutes."]}}